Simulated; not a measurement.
{"conductor": "Al (fcc)", "boundary": "Σ11 (332)[1-10] symmetric tilt boundary", "disorientation_deg": 50.5, "series": ["The resistance of grain boundaries in Al (fcc): symmetric tilt about [1-10]", "The resistance of grain boundaries in Al (fcc): the misorientation of the (113) twin, on other planes through [1-10]", "The resistance of the Σ11 (332)[1-10] symmetric tilt boundary in cubic conductors"], "method": "Landauer transmission at zero bias between two semi-infinite perfect crystals, from plane-wave PAW DFT in our DFT code, in r²SCAN, PBEsol and LAK (the meta-GGA of Lebeda, Aschebrock and Kümmel), all on one structure. The junction's potential comes from a slab of 118 atoms, with about 15 Å or more of each crystal, k-points that span 38 Å or more, a Gaussian smearing of 0.1 eV and no search for lower electronic states. The program then solved that slab again with Fermi–Dirac occupations at 300 K, on k-points that it chose for an error of 1% in the resistance (100 inequivalent ones in r²SCAN, where the table of runs counts the first run's). Each crystal's potential comes from a bulk run of its own. The plane waves fade out smoothly around 300 eV in r²SCAN, 300 eV in PBEsol and 570 eV in LAK. The conductance per area, G, is averaged over the electrons' energies at 300 K, with the atoms at rest, and is summed over 530 inequivalent k-points in r²SCAN, which the program refined. With G₁ and G₂ the perfect crystals' ballistic conductances, the specific resistance is 1/G − (1/G₁ + 1/G₂)/2, a formula that takes the arriving electrons' directions to be randomised. 1 fΩ m² is 10⁻¹⁵ Ω m².", "structure_found_by": "The clean boundary is flat, ordered and at 0 K. 1,744 trials on interatomic potentials, ranked by the learned potential PET-MAD, proposed its forms. r²SCAN relaxed the best in a periodic bicrystal, whose boundaries are about 15 Å apart, and this is the lowest that ended soundly, or the simplest that ties with it. It was then set between two perfect crystals at r²SCAN's lattice, which were held at the offset of that bicrystal's grains, and r²SCAN relaxed the 21 Å between them again, in a slab with about 7 Å or more of each.", "tests": "On 15 ordered grain boundaries in 11 conductors, 25 Å of each crystal in the slab changed the resistance by at most 0.5%. Relaxing a region about 10 Å thicker around each of those boundaries changed its resistance by at most 2%. As a second code, SIESTA with TBtrans repeated 200 of our smaller ordered boundaries in PBEsol, on the same structures and by the same formula. Of those, 95 had a guest, and 183 were drawn at random. It gave no result on 2 more. Our DFT code's whole resistance differed from SIESTA's by a median 1.3%, and by at most 20%.", "lab_check": "This method missed its lab check. As a share of what measured polycrystals show for each boundary crossed, which is itself uncertain by up to twofold, the median resistance of clean coincidence boundaries was about 90% in Al, 20% in Cu and 20% in Ni. Against less certain measurements it was about 50% in Au and 80% in Mo. Aluminium's coherent twin resisted 9 times as much as in its one measurement, in each of two programs. Earlier studies by this method missed too, as real boundaries in bulk metals resisted more than the calculated ones.", "results": {"r²SCAN": {"specific_resistance_fOhm_m2": 0.366, "conductance_per_fOhm_m2": 0.9215, "perfect_crystal's_ballistic_conductance_per_fOhm_m2": 1.39, "percent_of_channels_reflected": 33.7, "program's_estimate_of_the_k_sum's_error_in_the_conductance_percent": 0.6}, "PBEsol": {"specific_resistance_fOhm_m2": 0.31, "conductance_per_fOhm_m2": 1.007, "perfect_crystal's_ballistic_conductance_per_fOhm_m2": 1.46, "percent_of_channels_reflected": 31.2, "program's_estimate_of_the_k_sum's_error_in_the_conductance_percent": 0.7}, "LAK": {"specific_resistance_fOhm_m2": 0.38, "conductance_per_fOhm_m2": 0.8971, "perfect_crystal's_ballistic_conductance_per_fOhm_m2": 1.36, "percent_of_channels_reflected": 34.1, "program's_estimate_of_the_k_sum's_error_in_the_conductance_percent": 0.5}}, "range_across_methods_as_percent_of_their_mean": 19.8, "resistivity_that_one_such_boundary_across_a_line_every_10_nm_would_add_uOhm_cm": {"r²SCAN": 3.66, "PBEsol": 3.1, "LAK": 3.8}, "copper_calculated_likewise": {"boundary": "Σ11 (332)[1-10] symmetric tilt boundary", "specific_resistance_fOhm_m2": {"r²SCAN": 0.185, "PBEsol": 0.184, "LAK": 0.188}, "this_boundary's_over_that": {"r²SCAN": 2.0, "PBEsol": 1.7, "LAK": 2.0}}, "the_boundary": {"about": "In r²SCAN, for the clean boundary in the periodic bicrystal. A bond joins atoms within 3.41 Å. An atom is disturbed if its neighbours lie, as a root mean square, over a tenth of the shortest bond from their places in either grain.", "lattice_constants_A": [3.995, 3.995, 3.995], "energy_J_m2": 0.542, "excess_volume_A3_per_A2": 0.36, "repeat's_area_A2": 37.4, "the_boundary's_plane_is": "a glide plane", "disturbed_atoms_per_nm2": 32.1, "net_bonds_missing_per_nm2": 16.0, "shortest_distances_A": {"bicrystal": {"Al–Al": 2.66}, "bulk": {"Al–Al": 2.82}}}, "its_electrons": {"method": "r²SCAN", "percent_reflected_at_0.15_eV_below_the_Fermi_level_at_it_and_0.15_eV_above": [33, 34, 33]}, "structure": {"repeat_in_the_plane_A": [[2.8246, 0.0, 0.0], [0.0, 13.2488, 0.0]], "lower_crystal": {"fills_the_heights_below_A": 4.441, "vectors_A": [[-2.8246, 0.0, 0.0], [0.0, -13.2488, 0.0], [1.4123, 2.4089, 0.4258]], "atoms_A": [["Al", 0.706, 8.732, 7.209]]}, "atoms_between_A": [["Al", 0.706, 7.534, 4.656], ["Al", 2.118, 9.941, 5.091], ["Al", 0.706, 12.345, 5.516], ["Al", 2.118, 1.504, 5.937], ["Al", 0.706, 3.907, 6.369], ["Al", 2.118, 6.322, 6.779], ["Al", 0.706, 8.746, 7.216], ["Al", 2.118, 11.155, 7.658], ["Al", 0.706, 0.316, 8.076], ["Al", 2.118, 2.702, 8.53], ["Al", 0.706, 5.122, 8.926], ["Al", 2.118, 7.54, 9.32], ["Al", 0.706, 9.952, 9.774], ["Al", 2.118, 12.383, 10.206], ["Al", 0.706, 1.484, 10.697], ["Al", 2.118, 3.933, 11.05], ["Al", 0.706, 6.349, 11.457], ["Al", 2.118, 8.7, 11.879], ["Al", 0.706, 11.215, 12.284], ["Al", 2.118, 0.271, 13.012], ["Al", 0.706, 2.724, 13.159], ["Al", 2.118, 5.243, 13.57], ["Al", 0.706, 7.557, 14.198], ["Al", 2.118, 9.979, 14.253], ["Al", 2.118, 3.354, 15.434], ["Al", 0.706, 0.933, 15.488], ["Al", 2.118, 11.867, 16.116], ["Al", 0.706, 9.348, 16.528], ["Al", 2.118, 6.896, 16.675], ["Al", 0.706, 4.591, 17.403], ["Al", 2.118, 2.076, 17.808], ["Al", 0.706, 12.973, 18.23], ["Al", 2.118, 10.557, 18.637], ["Al", 0.706, 8.109, 18.989], ["Al", 2.118, 5.758, 19.481], ["Al", 0.706, 3.327, 19.913], ["Al", 2.118, 0.916, 20.367], ["Al", 0.706, 11.747, 20.76], ["Al", 2.118, 9.326, 21.156], ["Al", 0.706, 6.94, 21.611], ["Al", 2.118, 4.531, 22.028], ["Al", 0.706, 2.122, 22.47], ["Al", 2.118, 12.947, 22.908], ["Al", 0.706, 10.531, 23.318], ["Al", 2.118, 8.129, 23.749], ["Al", 0.706, 5.72, 24.171], ["Al", 2.118, 3.316, 24.596], ["Al", 0.706, 0.909, 25.031]], "upper_crystal": {"fills_the_heights_above_A": 25.246, "vectors_A": [[2.8246, 0.0, 0.0], [0.0, 13.2488, 0.0], [-1.4123, -2.4089, 0.4258]], "atoms_A": [["Al", 2.118, 4.517, 22.052]]}}, "run_times": ["r²SCAN relaxation between two leads, in our DFT code (80 atoms): 9 s on one H200.", "r²SCAN transmission in our DFT code (118 atoms): 54 s on one H200.", "PBEsol transmission in our DFT code (118 atoms): 54 s on one H200.", "LAK transmission in our DFT code (118 atoms): 90 s on one H200."]}